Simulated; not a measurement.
{"formula": "Ag2ScAlTe4", "space_group": "I-4", "property": "Bader charges", "method": {"name": "r²SCAN+rVV10, with Bader's analysis of the density", "program": "our DFT code", "known_error": "In our tests on over 100 crystals, our DFT code's and VASP's mean charges of an element differed by 0.01 e in the median, and by about 0.3 e at most, in perchlorates, where our DFT code's match a calculation with all the electrons."}, "notes": ["A Bader charge is not an oxidation state: in a salt it's usually smaller, and in an alloy it also counts how the atoms share the space.", "Our own script averages the atoms' charges, and gives any maximum of the density on a bond between two like atoms of a non-metal or metalloid to those atoms.", "The values leave out spin–orbit coupling.", "The remaining notes are on the crystal's structure and ground state.", "r²SCAN+rVV10 puts Cu's and Ag's filled d levels too high, so such a compound's gap is typically 0.6 to 1.1 eV too narrow, and can close."], "values": {"mean_charges_e": {"Ag": 0.17, "Sc": 1.67, "Al": 2.0, "Te": -1.0}, "mean_basin_volumes_Å3": {"Ag": 25.3, "Sc": 13.9, "Al": 8.4, "Te": 45.4}}, "structure": {"cell": {"a": 6.351, "c": 12.629}, "sites": [["Ag", "2a", 0, 0, 0], ["Ag", "2c", 0, 0.5, 0.25], ["Sc", "2b", 0, 0, 0.5], ["Al", "2d", 0, 0.5, 0.75], ["Te", "8g", 0.2386, 0.2623, 0.63]], "relaxed_in": "r²SCAN+rVV10", "starting_structure": "a calculated one from the Alexandria database"}, "ground_state": {"method": "r²SCAN+rVV10", "program": "our DFT code", "energy_above_hull_meV_per_atom": 100, "magnetic_order": "none"}, "run_times": {"this_property": ["Our DFT code, r²SCAN+rVV10 single point with Bader charges (8 atoms, 144 k-points): 33 s on 4 vCPUs (AMD EPYC)."]}}